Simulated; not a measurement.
{"film": "amorphous InGaZnO₄", "defect": "an oxygen vacancy", "method": "Plane-wave PAW DFT in VASP 6.6.1, with the potentials In_d, Ga_d_GW, Zn, O and H, at 450 eV, in a periodic amorphous cell of about 72 metal atoms, made self-consistent at the one k-point (¼, ¼, ¼). Each run begins with a rough one in PBEsol, which in a charged cell gives a BRMIX warning, as it starts from neutral atoms. Every run is a single point at a structure that r²SCAN relaxed in our DFT code, in a cell that a learned potential had quenched. A defect's structure is a minimum from a search about one site. It needn't be the lowest there, nor its charge the stable one. The cell has one defect for about 100 O, and a uniform background cancels any charge. Its O are matched to the perfect film's by the least movement, which also names any vacant site, and a distance from the defect is from the nearest of that site and its H. r²SCAN and LAK are meta-GGAs, and HSE06 is a screened hybrid. A quadrupole coupling, as NMR sees it, is C_Q = eQV_zz/h, where V_zz is the largest principal value in size of the electric field gradient at the nucleus, with the atoms at rest and no spin. η is that tensor's asymmetry, from 0 to 1, and near 1 the sign of C_Q means little. Q is 2.85783 for ²H, −25.58 for ¹⁷O, 772 for ¹¹⁵In, 107 for ⁷¹Ga and 122 for ⁶⁷Zn, in mb (Pyykkö, Mol. Phys. 116, 1328, 2018), the last good to 8%. The cores are frozen, so their polarisation is left out. The atoms described are any H, any hydroxyl's O, the nearest metal to any H on metal and, where electrons are trapped, the nearby metal or pair of metals whose spheres gain most s electrons in r²SCAN. Beside an H, those must also match the metals that hold the electrons in our DFT code. If that leaves no O or no metal, the most changed one is added, which is that within 4 Å whose 1s level the defect moves most, up or down. In, Ga and Zn count as bonded to O within 2.65, 2.35 and 2.5 Å, and to H within 2.45, 2.2 and 2.25, and H to O within 1.3.", "film's_making": "The film is modelled by 8 cubic, periodic and stoichiometric cells of 168 atoms, with no surface and no hydrogen of their own. A learned potential cooled each from a melt, at 10 K/ps from 1,900 to 700 K, at no pressure. r²SCAN relaxed the cells to zero pressure, though a cube keeps a shear stress of about 1 GPa, and aged them: it put a vacancy (neutral, and +2) or a proton at each O, or a hydride beside each metal atom, relaxed, undid that and relaxed again, and kept any form that was over 0.04 eV lower with no O–O or metal–metal bond. A wider search can still find lower ones. A sputtered or ALD film isn't made so, and its structure may differ.", "known_errors": "Against PySCF's r²SCAN with all electrons in 11 small molecules, the gradients at In, Ga and Zn were on average 10 to 12% too small with the usual potentials, and 2 to 4% with semicore ones, which free the next s and p shells. With either they were about 4% too small at O, and 3% too large at H. In four cells of amorphous InGaZnO₄, semicore potentials raised In's by 10%, Ga's by 9% and Zn's by 4%. No value here is corrected for that. In five defects' cells with the usual potentials, a cutoff of 600 eV or four k-points moved an element's in r²SCAN by under 1% on average. No larger cell was tried, and no second code has repeated a film.", "lab_check": "Against seven measured couplings of Zn, Ga and O in crystalline oxides and hydroxides, r²SCAN's median miss was 20%, which misses our bar of 15%, LAK's 20% and HSE06's 18%. r²SCAN's were 20 to 26% too small at three Ga, 43% at the one Zn, and up to 17% too large at three O. With semicore potentials, which we tried afterwards, its median miss was 18%. We found none at In or H, or in a film.", "series": "Quadrupole couplings: oxygen vacancies in amorphous InGaZnO₄", "cell": {"name": "cell 3, site 99, from a still later search", "atoms_with_no_defect": "In24 Ga24 Zn24 O96", "side_Å": 12.92, "film's_density_g/cm³": 5.84}, "charge": "+2", "metals_about_the_vacant_site_in_the_perfect_film": "InZn2", "atoms_within_4_Å_of_the_defect_or_described_below,_by_their_numbers_in_this_cell,_xyz_in_Å": "the vacant site: 0.00 0.00 0.00; O 138: -0.64 1.24 -1.34; Zn 53: -0.75 -0.71 -1.76; O 140: 0.93 -1.47 -1.20; In 2: 1.24 1.82 0.10; Zn 65: 0.24 -0.10 2.34; O 85: 0.87 -1.84 1.72; Ga 34: -1.91 1.92 -0.18; Ga 36: 0.52 -2.67 0.12; O 159: 1.89 0.87 1.83; O 76: -0.54 2.57 0.94; O 97: -1.67 0.50 2.59; O 82: -2.64 -1.29 -1.26; O 74: 2.74 1.22 -1.18; Zn 57: 2.36 -0.69 -2.33; O 105: -3.39 0.96 0.24; O 111: -1.21 -3.40 0.08; O 153: 1.22 0.62 -3.44; Zn 54: -0.25 2.04 -3.14; Ga 29: -3.37 0.12 1.87; Ga 38: -2.85 -2.66 -0.07; Zn 69: -1.15 2.40 2.85; In 10: 2.79 -1.54 2.36; O 106: -3.26 -1.73 1.49; O 75: -1.34 -1.47 -3.46", "nuclei": [{"nucleus": "¹⁷O of atom 138", "is": "the most changed O within 4 Å", "neighbours_(and_how_many_O_each_metal_has)": "Ga at 1.85 Å (4 O), Zn at 1.99 Å (4 O), Zn at 2.00 Å (4 O), In at 2.44 Å (5 O)", "from_the_defect_Å": 1.94, "in_the_perfect_film": "Ga at 1.85 Å (4 O), Zn at 1.96 Å (4 O), Zn at 2.03 Å (4 O), In at 2.35 Å (6 O)", "moved_from_there_Å": 1.16, "in_the_perfect_film_in_r²SCAN": {"C_Q_MHz": -2.83, "η": 0.03}, "C_Q_MHz": {"r²SCAN": -1.49, "LAK": -1.36, "HSE06": -1.6}, "η": {"r²SCAN": 0.4, "LAK": 0.46, "HSE06": 0.31}}, {"nucleus": "⁶⁷Zn of atom 53", "is": "the most changed metal within 4 Å", "neighbours": "O at 1.93, 1.96, 1.99 and 2.04 Å; nearest metal Ga at 2.97 Å", "from_the_defect_Å": 2.04, "in_the_perfect_film": "O at 1.91, 1.93, 1.96 and 2.03 Å; nearest metal Ga at 2.92 Å", "moved_from_there_Å": 0.43, "in_the_perfect_film_in_r²SCAN": {"C_Q_MHz": 17.1, "η": 0.76}, "C_Q_MHz": {"r²SCAN": 23.3, "LAK": 23.7, "HSE06": 23.6}, "η": {"r²SCAN": 0.42, "LAK": 0.42, "HSE06": 0.44}}], "other_atoms_within_4_Å": {"columns": "the atom (and its neighbours), its distance from the defect in Å, C_Q in MHz in the perfect film in r²SCAN, the same here in r²SCAN, LAK and HSE06, and η here in r²SCAN", "rows": ["O 140 (GaZn2, was InGaZn) 2.12 5.02 5.47 5.14 5.67 0.55", "In 2 (5 O) 2.20 -162 259 257 275 0.99", "Zn 65 (4 O, was 5 O) 2.36 25.9 -13.6 -13.7 -14.1 0.77", "O 85 (InGaZn) 2.66 4.53 5.79 5.41 5.98 0.34", "Ga 34 (4 O) 2.71 14.7 25.7 25.8 26.6 0.45", "Ga 36 (4 O) 2.72 18.3 14.9 14.9 15.5 0.92", "O 159 (In3Zn) 2.77 3.38 3.84 3.51 4.12 0.78", "O 76 (In2GaZn) 2.79 1.93 -1.65 -1.52 -1.75 0.69", "O 97 (InGaZn2) 3.12 -2.04 -2.37 -2.22 -2.49 0.37", "O 82 (Ga2Zn) 3.20 5.86 5.78 5.52 5.92 0.41", "O 74 (In3Zn, was In4) 3.22 3.76 3.53 3.34 3.68 0.43", "Zn 57 (5 O) 3.39 -25.8 19.6 20.2 19.9 0.16", "O 105 (Ga2Zn) 3.53 6.21 6.47 6.09 6.66 0.29", "O 111 (InGa2) 3.61 5.51 4.50 4.10 4.75 0.60", "O 153 (In2Zn2) 3.70 3.11 4.00 3.81 4.17 0.56", "Zn 54 (4 O) 3.75 -14.9 16.1 16.4 16.4 0.96", "Ga 29 (4 O) 3.86 10.7 10.5 10.4 11.1 0.79", "Ga 38 (4 O) 3.89 10.5 9.4 9.4 9.8 0.63", "Zn 69 (4 O) 3.90 21.6 21.9 22.3 -22.7 0.99", "In 10 (5 O) 3.97 233 217 215 228 0.51", "O 106 (Ga3) 3.97 5.22 4.98 4.60 5.23 0.46", "O 75 (InGa2Zn, was InGaZn2) 3.99 3.48 2.03 1.99 2.09 0.89"]}, "run_times": ["r²SCAN ground state, with core levels and field gradients, in VASP, 2 runs (167 to 168 atoms): 440 to 943 s each on 16 vCPUs (AMD EPYC).", "LAK ground state, with core levels and field gradients, in VASP (167 atoms): 740 s on 16 vCPUs (Intel Xeon).", "HSE06 ground state, with core levels and field gradients, in VASP (167 atoms): 2,877 s on 16 vCPUs (Intel Xeon)."]}